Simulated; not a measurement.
{"formula": "Ca3Mn3N5", "space_group": "P-1", "property": "relaxed structure and formation energy", "method": {"name": "r²SCAN", "program": "dft", "known_error": "On compounds other than oxides and halides in our tests, it missed measured formation enthalpies by 0.06 eV per atom and volumes by 1.6% on average. Its competing phases and elements may have used any of our builds. Put on one zero, their energies agreed within 0.13 meV per atom in nine of ten, but about one magnetic run in fifty ended in another state."}, "notes": ["A learned potential took the relaxation's first steps, and DFT finished it. No distortion of lower symmetry was looked for, except any that an order of spins or orbitals brings, so the crystal may be unstable against one.", "The hull is built from a list of measured and predicted phases of these elements, in the same method. Most of those were relaxed by a learned potential and then loosely by DFT, which in a few left the potential's cell as it was.", "In our tests the cohesive energies of 22 transition metals missed by 0.4 eV per atom on average, and a compound carries its elements' errors in proportion.", "A label such as Ca1 counts that element's sites, in the structure's order.", "The formation energy is relative to fcc Ca, antiferromagnetic δ-Mn (lower in r²SCAN than its usual form) and N₂ molecules.", "Our list of phases has no other structure of this formula, so none was compared.", "Its gap is called direct or indirect in the zone of the magnetic cell, which is twice as large as the crystal's primitive cell and folds its bands.", "r²SCAN can choose the wrong magnetic order, or give one to a crystal that really has none."], "caution": "Some of these results are doubtful; see the notes after them.", "values": {"formation_energy_eV_per_atom": -0.862, "energy_above_hull_meV_per_atom": 47, "cohesive_energy_eV_per_atom": 4.49, "band_gap_eV": 0.25, "gap_is_direct": false, "least_direct_gap_eV": 0.34, "density_g_per_cm3": 4.01, "volume_Å3_per_atom": 13.36, "magnetic_order": "antiferromagnetic", "kind_of_order_is_decided_in_this_method": true, "net_moment_μB_per_formula_unit": 0.0, "dimensions_of_bonding": 3, "is_polar": false, "nearest_neighbours_Å": {"Mn–N": 1.78, "Ca–N": 2.36}, "neighbours": {"Ca1": "7 N at 2.40 to 3.04 Å and 3 Mn (1 at 3.00, 1 at 3.06 and 1 at 3.12 Å)", "Ca2": "6 N (5 at 2.37 to 2.55 and 1 at 2.91 Å) and 1 Mn at 2.85 Å [1 more N at 3.45 Å]", "Ca3": "5 N (4 at 2.36 to 2.51 and 1 at 3.03 Å) and 2 Mn at 2.90 and 3.04 Å [2 more N at 3.51 to 3.53 Å]", "Mn1": "4 N (2 at 1.91, 1 at 1.97 and 1 at 1.98 Å) and 2 Mn at 2.52 and 2.55 Å [MnN₄ tetrahedron, angles 99 to 125°]", "Mn2": "4 N (1 at 1.99, 2 at 2.01 and 1 at 2.07 Å) and 1 Mn at 2.55 Å [MnN₄ tetrahedron, angles 97 to 129°]", "Mn3": "4 N at 1.78 to 1.90 Å and 1 Mn at 2.46 Å [MnN₄ tetrahedron, angles 97 to 120°]", "N1": "3 Mn (1 at 1.91, 1 at 1.98 and 1 at 2.07 Å) and 3 Ca (1 at 2.45, 1 at 2.51 and 1 at 2.59 Å)", "N2": "2 Mn at 1.82 and 1.90 Å (83° apart) and 4 Ca at 2.43 to 2.81 Å", "N3": "2 Mn at 1.78 and 1.99 Å (115° apart) and 4 Ca (2 at 2.37 to 2.42 and 2 at 2.86 to 3.04 Å)", "N4": "2 Mn at 1.91 and 2.01 Å (81° apart) and 3 Ca (1 at 2.36, 1 at 2.40 and 1 at 2.49 Å)", "N5": "3 Mn (1 at 1.81, 1 at 1.97 and 1 at 2.01 Å) and 4 Ca at 2.55 to 3.03 Å"}, "shortest_distances_of_other_pairs_Å": {"Ca–Ca": 3.31}, "lowest_mixture_of_other_formulas": [{"formula": "CaMn4N4", "space_group": "I4/m", "share_of_atoms": 0.409, "formation_energy_eV_per_atom": -0.755, "structure_is_from": "our own calculations"}, {"formula": "Ca3MnN3", "space_group": "Cmcm", "share_of_atoms": 0.318, "formation_energy_eV_per_atom": -1.044, "structure_is_from": "the Materials Project"}, {"formula": "Ca2MnN3", "space_group": "P-1", "share_of_atoms": 0.273, "formation_energy_eV_per_atom": -0.981, "structure_is_by_analogy": true}], "energy_above_that_mixture_meV_per_atom": 47}, "structure": {"cell": {"a": 5.728, "b": 6.801, "c": 8.321, "alpha": 106.86, "beta": 106.35, "gamma": 93.78}, "sites": [["Ca", "2i", 0.1458, 0.1792, 0.2001], ["Ca", "2i", 0.1652, 0.3735, 0.8798], ["Ca", "2i", 0.3046, 0.906, 0.5934], ["Mn", "2i", 0.2042, 0.452, 0.5691], ["Mn", "2i", 0.3839, 0.6374, 0.2782], ["Mn", "2i", 0.4021, 0.8206, 0.9699], ["N", "2i", 0.1085, 0.5529, 0.3729], ["N", "2i", 0.2789, 0.0279, 0.8917], ["N", "2i", 0.2084, 0.7251, 0.0734], ["N", "2i", 0.337, 0.2018, 0.5029], ["N", "2i", 0.4489, 0.6075, 0.7991]], "relaxed_in": "r²SCAN", "before_relaxation": {"source": "a calculated one from the Alexandria database", "space_group": "P-1", "cell": {"a": 5.537, "b": 6.773, "c": 8.332, "alpha": 108, "beta": 103.91, "gamma": 95.05}, "sites": [["Ca", "2i", 0.1543, 0.1668, 0.2006], ["Ca", "2i", 0.1594, 0.3694, 0.8796], ["Ca", "2i", 0.3228, 0.9195, 0.6175], ["Mn", "2i", 0.1895, 0.4483, 0.5659], ["Mn", "2i", 0.3972, 0.6147, 0.3012], ["Mn", "2i", 0.407, 0.8217, 0.9722], ["N", "2i", 0.1241, 0.5644, 0.385], ["N", "2i", 0.2503, 0.0393, 0.911], ["N", "2i", 0.3096, 0.7222, 0.1258], ["N", "2i", 0.3321, 0.2103, 0.5079], ["N", "2i", 0.4356, 0.6187, 0.7743]]}}, "notes_on_the_results": {"notes": ["The crystal's relaxation moved far from the starting structure.", "Through its 7 N, Ca1 shares faces with 2 Ca, edges with 3 Ca and 5 Mn, and corners with 6 Ca and 6 Mn. Through its 6 N, Ca2 shares a face with 1 Ca, edges with 4 Ca and 5 Mn, and corners with 6 Ca (Ca–N–Ca 96 to 161°) and 5 Mn. Through its 5 N, Ca3 shares edges with 2 Ca and 3 Mn, and corners with 8 Ca (Ca–N–Ca 93 to 168°) and 6 Mn. Through its 4 N, Mn1 shares edges with 3 Ca and 2 Mn, and corners with 7 Ca and 3 Mn (Mn–N–Mn 117 to 160°). Through its 4 N, Mn2 shares edges with 4 Ca and 1 Mn, and corners with 6 Ca and 4 Mn (Mn–N–Mn 115 to 160°). Through its 4 N, Mn3 shares edges with 6 Ca and 1 Mn, and corners with 4 Ca and 3 Mn (Mn–N–Mn 115 to 151°).", "Calculated moments can open a gap as narrow as this crystal's in one that is really a metal, as r²SCAN's do in TaSe₂, though a real gap may also be wider."]}, "run_times": {"relaxation_and_ground_state": ["The learned potential PET-OMat, first guess at the structure, which DFT may not use (22 atoms): 12 s on 4 vCPUs (AMD EPYC).", "r²SCAN single point (22 atoms, 45 k-points, spin-polarised): 3.7 min on 16 vCPUs (AMD EPYC).", "r²SCAN relaxation, 12 runs (spin-polarised): from 55 s (44 atoms, 36 k-points, 9 steps) to 3.2 min (22 atoms, 140 k-points, 19 steps) on 16 vCPUs (AMD EPYC), summing to 22 min.", "r²SCAN single point, 81 runs (spin-polarised): from 17 s (22 atoms, 175 k-points, light settings) to 68 s (22 atoms, 192 k-points) on 16 vCPUs (AMD EPYC), summing to 61 min.", "r²SCAN single point with band energies, 3 runs (44 atoms, 96 k-points, spin-polarised): from 60 s (bands at 23 k-points) to 2.4 min (bands at 156 k-points) on 16 vCPUs (AMD EPYC), summing to 4.5 min.", "Together these used 24 vCPU-hours."]}}